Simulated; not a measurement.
{"formula": "La4Ru2Pd", "space_group": "Fdd2", "property": "orbital make-up of the electronic states", "method": {"name": "r²SCAN, with Löwdin's projections of the states", "program": "our DFT code", "known_error": "In our tests on 61 crystals, our DFT code and VASP agreed within 0.05 eV on a centre and 1 point on a share nine times in ten, but another choice of orbitals often changes a share by 10 to 60% of itself, and typically moves a centre by 0.1 eV, or by 0.3 for an early metal's d and 0.7 for a metal's p."}, "notes": ["Our DFT code projects the states on free atoms' orbitals, made orthogonal by Löwdin's method, and our own script averages over energy, so counts and shares are approximate.", "A shell's centre is the mean energy of the middle 80% of its filled states, over all its element's atoms, and its marks are the means around their 10% and 90% points. Its count includes its share of the bonds, so a formally empty shell has one too.", "Energies are from the Fermi level, and states are counted down to −12 eV, or −17 for La 5d. A shell may have gaps between its marks, so its centre is a mean and needn't be a level. Weight in a distant band can pull a mark far out, and the centre too.", "Densities of states are of both spins, and are converged to about 5%, except beside narrow peaks and in dips. Those at the Fermi level are averaged over about 0.1 eV, so beside a steep edge they take in its tail.", "The rest of the states lies in shells that aren't named, such as most elements' outer s, or in no orbital, as between the atoms. Most metals' empty p shells aren't projected on, so their neighbours' counts and shares take in part of that weight.", "The d shell of La is wide enough to take in part of the neighbours' states, so its weight in the filled states and at the Fermi level can be too high.", "The f shell of La is empty in the free atom, so its count is mixed in from other states, and its weight in the filled states and at the Fermi level depends much on the projection."], "values": {"filled_shells": {"La 5d": {"electrons_per_atom": 2.1, "centre_eV": -1.97, "lower_mark_eV": -3.4, "upper_mark_eV": -0.4}, "La 4f": {"electrons_per_atom": 0.2, "centre_eV": -1.67, "lower_mark_eV": -2.9, "upper_mark_eV": -0.6}, "Ru 4d": {"electrons_per_atom": 7.4, "centre_eV": -1.85, "lower_mark_eV": -2.7, "upper_mark_eV": -1.0}, "Pd 4d": {"electrons_per_atom": 9.3, "centre_eV": -3.23, "lower_mark_eV": -3.5, "upper_mark_eV": -2.3}}, "states_at_the_fermi_level_per_eV_per_atom": 0.61, "mean_states_per_eV_per_atom_in_ranges_from_the_fermi_level": {"−1.5 to 0 eV": 0.9, "−0.3 to 0 eV": 0.77, "0 to 0.3 eV": 0.67, "0 to 1.5 eV": 0.84}, "shares_at_the_fermi_level_percent": {"La 5d": 55, "Ru 4d": 17, "La 4f": 5, "Pd 4d": 2, "the rest": 22}, "states_at_the_fermi_level_per_eV_per_atom_of_its_element": {"La 5d": 0.58, "La 4f": 0.052, "Ru 4d": 0.36, "Pd 4d": 0.064}}, "structure": {"cell": {"a": 12.971, "b": 13.01, "c": 8.799}, "sites": [["La", "16b", 0.0747, 0.1175, 0], ["La", "16b", 0.12, 0.1901, 0.5902], ["Ru", "16b", 0.0639, 0.2121, 0.3205], ["Pd", "8a", 0, 0, 0.6536]], "relaxed_in": "r²SCAN", "starting_structure": "a calculated one from the Alexandria database"}, "ground_state": {"method": "r²SCAN", "program": "our DFT code", "energy_above_hull_meV_per_atom": 32, "magnetic_order": "none"}, "notes_on_the_results": {"notes": ["Within 1.5 eV of the Fermi level the density of states, per eV and atom and averaged over about 0.1 eV, is highest (1.72) at −1.45 eV. It stays above half of that from −2.73 to −0.78 eV, which reaches beyond those 1.5 eV. Within 1.5 eV of the Fermi level it is lowest (0.13) at −0.50 eV.", "The remaining notes are on the crystal's structure and ground state.", "The crystal's relaxation began in space group Cc with 14 atoms in the primitive cell, and ended within 0.03 Å of the higher symmetry of space group Fdd2."]}, "run_times": {"this_property": ["Our DFT code, r²SCAN single point with density of states (14 atoms, 6×6×6 k-mesh, 11×11×11 k-mesh for the density of states): 3.9 min on 16 vCPUs (AMD EPYC)."]}}